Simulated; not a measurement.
{"formula": "KAuCl2", "space_group": "R-3m", "property": "orbital make-up of the electronic states", "method": {"name": "r²SCAN+rVV10, with Löwdin's projections of the states", "program": "our DFT code", "known_error": "In our tests on 61 crystals, our DFT code and VASP agreed within 0.05 eV on a centre and 1 point on a share nine times in ten, but another choice of orbitals often changes a share by 10 to 60% of itself, and typically moves a centre by 0.1 eV, or by 0.3 for an early metal's d and 0.7 for a metal's p."}, "notes": ["Our DFT code projects the states on free atoms' orbitals, made orthogonal by Löwdin's method, and our own script averages over energy, so counts and shares are approximate.", "A shell's centre is the mean energy of the middle 80% of its filled states, over all its element's atoms, and its marks are the means around their 10% and 90% points. Its count includes its share of the bonds, so a formally empty shell has one too.", "Energies are from the valence-band top, and states are counted down to −12 eV, or −17 for K 3p and Cl 3p. A shell may have gaps between its marks, so its centre is a mean and needn't be a level. Weight in a distant band can pull a mark far out, and the centre too.", "The shares of the highest filled and the lowest empty state are means over any states that are degenerate with them. Those within 0.3 eV can differ, since a flatter band nearby can outweigh that state.", "These states are calculated without spin–orbit coupling, which would split Au 5d.", "The remaining notes are on the crystal's structure and ground state.", "In our tests on compounds of Rh, Ir, Pd, Pt or Au with oxygen or a halogen, the gap in r²SCAN+rVV10 was typically 30 to 50% narrower than HSE06's, which may itself be too wide.", "With spin–orbit coupling a gap in r²SCAN+rVV10 is usually too narrow, so it needn't be nearer the real one than the gap without."], "caution": "Some of these results are doubtful; see the notes after them.", "structure": {"cell": {"a": 5.804, "c": 10.701}, "sites": [["K", "3a", 0, 0, 0], ["Au", "3b", 0, 0, 0.5], ["Cl", "6c", 0, 0, 0.286]], "relaxed_in": "r²SCAN+rVV10", "starting_structure": "a calculated one from the Alexandria database"}, "values": {"filled_shells": {"K 3p": {"electrons_per_atom": 6.0, "centre_eV": -12.41, "lower_mark_eV": -12.5, "upper_mark_eV": -12.4}, "Au 5d": {"electrons_per_atom": 9.6, "centre_eV": -1.87, "lower_mark_eV": -4.1, "upper_mark_eV": -0.5}, "Cl 3p": {"electrons_per_atom": 5.6, "centre_eV": -2.45, "lower_mark_eV": -4.6, "upper_mark_eV": -0.5}}, "shares_within_0.3_eV_of_the_valence_band_top_percent": {"Cl 3p": 48, "Au 5d": 41, "the rest": 10}, "shares_within_0.3_eV_of_the_conduction_band_bottom_percent": {"Cl 3p": 22, "Au 5d": 16, "the rest": 62}, "shares_of_the_highest_filled_state_percent": {"Cl 3p": 50, "Au 5d": 39, "the rest": 11}, "shares_of_the_lowest_empty_state_percent": {"Cl 3p": 21, "Au 5d": 18, "the rest": 61}}, "ground_state": {"method": "r²SCAN+rVV10", "program": "our DFT code", "energy_above_hull_meV_per_atom": 79, "magnetic_order": "none"}, "notes_on_the_results": {"notes": ["The highest energy at which K 3p holds most of the states is −12.29 eV, and the next band begins 6.90 eV above that.", "The rest of the states lies in shells that aren't named, such as most elements' outer s, or in no orbital, as between the atoms. At the conduction-band bottom it is so large that the named shells are a poor description. Most metals' empty p shells aren't projected on, so their neighbours' counts and shares take in part of that weight.", "The remaining notes are on the crystal's structure and ground state.", "The crystal's relaxation began in space group C2/m with 4 atoms in the primitive cell, and ended within 0.03 Å of the higher symmetry of space group R-3m."]}, "run_times": {"this_property": ["Our DFT code, r²SCAN+rVV10 single point with density of states (4 atoms, 6×6×6 k-mesh, 12×12×12 k-mesh for the density of states): 16 s on 16 vCPUs (Intel Xeon)."]}}